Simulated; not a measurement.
{"formula": "CoTiO3", "space_group": "R-3", "property": "the electronic and static permittivities, Born charges and optical vibrations at Γ", "method": {"name": "the dielectric response, starting from the crystal as relaxed in PBE+U (U = 3.32 eV on Co)", "program": "our DFT code", "run_in": "PBE+U", "as_run": ["Our DFT code calculated the response to a field and the vibrations at Γ by perturbation theory in PBE+U, for the relaxed crystal, in its magnetic order."], "by_quantity": ["birefringence: PBE+U, of the electrons alone, at long wavelengths; in size", "refractive index: PBE+U, of the electrons alone, at long wavelengths"], "in_general": "Perturbation theory gives the electronic permittivity and, except in most magnets, the Born charges. Where it can't take the ground state's functional, another stands in. Harmonic vibrations give the ions' part. Against measurements, r²SCAN's electronic permittivity was typically 5% off (HSE06's 2%), at worst 31% high or 66% low, and the top frequency 3%. Across 120 crystals, r²SCAN's static permittivity was typically 4% off below 20, and 21% above. Our DFT code gives the electrons' response and force constants. A repeat uses VASP. Our own scripts take slopes where runs give only forces or Berry phases, impose symmetry and sum rules, find the modes, and apply Gonze and Lee's formulas."}, "notes": ["Our DFT code calculated the response to a field and the vibrations at Γ by perturbation theory in PBE+U, for the relaxed crystal, in its magnetic order."], "structure": {"cell": {"a": 5.112, "c": 14.073}, "sites": [["Co", "6c", 0, 0, 0.1436], ["Ti", "6c", 0, 0, 0.3555], ["O", "18f", 0.0164, 0.371, 0.921]], "relaxed_in": "PBE+U (U = 3.32 eV on Co)", "starting_structure": "a measured one from the Crystallography Open Database"}, "values": {"electronic_permittivity": 6.23, "static_permittivity": 24.3, "refractive_index": 2.495, "birefringence": 0.213, "lowest_optical_vibration_at_Γ_in_cm⁻¹": 150, "highest_vibration_at_Γ_without_the_longitudinal_shift_in_cm⁻¹": 667, "highest_vibration_at_Γ_with_the_longitudinal_shift_in_cm⁻¹": 718}, "notes_on_the_results": {"notes": ["Electronic permittivity ε∞, with the ions held: 6.58 in the plane of a and b and 5.53 along c, with a mean of 6.23. Well below the gap and above the vibrations, the mean gives a refractive index of 2.495, and the birefringence is 0.213, with the lower index for a field along c.", "Born charges in e, as means over directions: Co +2.53 (principal values +2.37, +2.37 and +2.84), Ti +5.12 (principal values +3.56, +5.90 and +5.90), O −2.55 (principal values −3.83, −2.46 and −1.37).", "Static permittivity, with the ions free and the cell held: 26.6 in the plane of a and b and 19.6 along c, with a mean of 24.3. Of the 18.0 that the ions add to the mean, 6.99 comes from the vibration at 271 cm⁻¹ (kinetic energy 70% O, 18% Co and 12% Ti), 3.58 from that at 210 cm⁻¹ (52% Co and 45% O) and 2.49 from that at 487 cm⁻¹ (86% O and 13% Ti). The polar vibrations' mean frequency, weighted by what each adds and taken over inverse squares, is 273 cm⁻¹.", "Optical vibrations at Γ, without the longitudinal shift, run from 150 to 667 cm⁻¹, and number 27. The lowest one's kinetic energy is 90% Co, and the highest one's 98% O. With the field that a long polar wave brings, the highest frequency in any direction is 718 cm⁻¹, and that vibration's kinetic energy is 69% O and 29% Ti."]}, "run_times": {"this_calculation": ["Our DFT code, PBE+U DFPT Γ-point phonons, permittivity and Born charges with their ground state (20 atoms, 81 k-points, 200-point k-mesh for the field's response in a reduced basis, spin-polarised): 18 min on 16 vCPUs (Intel Xeon)."]}}